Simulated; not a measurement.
{"formula": "CuNb3O8", "space_group": "P2_1/c", "property": "relaxed structure and ground state", "method": {"name": "AM05", "program": "VASP 6.6.1", "in_general": "The crystal is relaxed with density functional theory in VASP, a plane-wave PAW code, using AM05, a GGA functional, with spin. DFT starts from a learned potential's guess (PET-MAD or PET-OMat) where that lies near the starting structure, and from the starting structure too where the guess goes far. A few collinear magnetic orders are tried wherever a moment survives, and the relaxation keeps the starting symmetry unless such an order lowers it. All this is at 0 K, for perfectly ordered crystals, without zero-point energy, spin–orbit coupling, a Hubbard U or long-range dispersion forces. VASP gives the energies, forces and stresses, and our own optimiser moves the atoms and the cell, with the stress corrected for the finite cutoff."}, "values": {"volume_Å3_per_atom": 11.5, "density_g_per_cm3": 5.66, "band_gap_eV": 0.8, "least_direct_gap_eV": 0.89, "magnetic_order": "none"}, "structure": {"cell": {"a": 7.517, "b": 5.033, "c": 15.281, "beta": 107.38}, "sites": [["Cu", "4e", 0.2439, 0.2445, 0.0815], ["Nb", "4e", 0.0147, 0.7446, 0.164], ["Nb", "4e", 0.2454, 0.7495, 0.4234], ["Nb", "4e", 0.4927, 0.2383, 0.3332], ["O", "4e", 0.0051, 0.0721, 0.0994], ["O", "4e", 0.0839, 0.5813, 0.7843], ["O", "4e", 0.1486, 0.0766, 0.4532], ["O", "4e", 0.2337, 0.6032, 0.1542], ["O", "4e", 0.2789, 0.078, 0.8459], ["O", "4e", 0.3481, 0.6025, 0.5385], ["O", "4e", 0.4178, 0.0736, 0.2186], ["O", "4e", 0.4565, 0.5732, 0.8993]], "relaxed_in": "AM05", "starting_structure": "a calculated one from the Materials Project", "before_relaxation": {"space_group": "P2_1/c", "cell": {"a": 7.662, "b": 5.101, "c": 15.563, "beta": 107.17}, "sites": [["Cu", "4e", 0.2339, 0.2418, 0.0778], ["Nb", "4e", 0.0171, 0.7404, 0.1649], ["Nb", "4e", 0.2486, 0.7458, 0.4241], ["Nb", "4e", 0.492, 0.2355, 0.3327], ["O", "4e", 0.0027, 0.067, 0.0993], ["O", "4e", 0.0844, 0.585, 0.784], ["O", "4e", 0.1484, 0.0722, 0.4522], ["O", "4e", 0.2338, 0.5978, 0.1534], ["O", "4e", 0.2803, 0.0804, 0.8453], ["O", "4e", 0.348, 0.5996, 0.5389], ["O", "4e", 0.4165, 0.0695, 0.2192], ["O", "4e", 0.4578, 0.5749, 0.9]]}}, "notes_on_the_results": {"notes": ["Relaxed CuNb₃O₈: space group P2_1/c, 48 atoms in the primitive cell, 11.50 Å³ per atom, 5.66 g/cm³", "Neighbours: Cu has 6 O at 2.08 to 2.37 Å [CuO₆ octahedron, uneven bonds, angles 77 to 104°]. Nb1 has 6 O (5 at 1.84 to 2.05 and 1 at 2.34 Å) [NbO₆ octahedron, uneven bonds, angles 75 to 105°]. Nb2 and Nb3 have 6 O at 1.85 to 2.27 Å [NbO₆ octahedron, uneven bonds, angles 76 to 106°]. O1, O3 and O7 have 2 Nb at 1.87 to 2.06 Å and 1 Cu at 2.08 to 2.28 Å. O2 has 3 Nb (1 at 1.96, 1 at 2.05 and 1 at 2.27 Å). O4 and O6 have 2 Nb (1 at 1.84 to 1.85 and 1 at 2.12 to 2.13 Å) and 1 Cu at 2.10 to 2.13 Å. O5 has 3 Nb (1 at 1.91, 1 at 2.09 and 1 at 2.34 Å, the nearest two 133° apart). O8 has 2 Nb at 1.93 and 1.95 Å (136° apart) and 1 Cu at 2.37 Å. The shortest Nb–Nb distance is 3.20 Å and Cu–Nb 3.20 Å.", "Elemental O couldn't be calculated in AM05, so there is no formation energy.", "Magnetism: no moments. No lower state came from starting with parallel or opposed spins.", "Band gap (AM05): 0.80 eV, indirect, from the zone-boundary point k = (0.5, 0.5, −0.5) to a point near k = (0, 0.26, 0). The least direct gap is 0.89 eV, at a point near k = (0, 0.36, 0). Here k is in the reciprocal axes of the conventional cell."]}, "run_times": {"this_calculation": ["The learned potential PET-MAD, first guess at the structure, which DFT may not use (48 atoms): 20 s on 4 vCPUs (Intel Xeon).", "VASP, AM05 single point, 5 runs (48 atoms): from 4.3 min (18 k-points, light settings) to 16 min (48 k-points) on 32 vCPUs (AMD EPYC), summing to 43 min.", "The learned potential PET-OMat, finite-difference Hessian to precondition DFT's relaxation (48 atoms): 25 s on 4 vCPUs (AMD EPYC).", "VASP, AM05 relaxation (48 atoms, 18 k-points, 5 steps): 30 min on 32 vCPUs (AMD EPYC).", "VASP, AM05 single point with band energies (48 atoms, 40 k-points, bands at 162 k-points): 43 min on 32 vCPUs (AMD EPYC).", "Together these used 62 vCPU-hours."]}}